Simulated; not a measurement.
{"formula": "TaC", "space_group": "Fm-3m", "property": "relaxed structure and ground state", "method": {"name": "r²SCAN", "program": "dft", "spin_orbit_shift_from": {"band gap": "r²SCAN+SOC", "formation energy": "r²SCAN+SOC"}, "in_general": "The crystal is relaxed with density functional theory in a plane-wave PAW code, using r²SCAN, a meta-GGA functional, with spin. DFT starts from a learned potential's guess (PET-MAD or PET-OMat) where that lies near the starting structure, and from the starting structure too where the guess goes far. A few collinear magnetic orders are tried wherever a moment survives, and the relaxation keeps the starting symmetry unless such an order lowers it. All this is at 0 K, for perfectly ordered crystals, without zero-point energy, spin–orbit coupling, a Hubbard U or long-range dispersion forces."}, "values": {"volume_Å3_per_atom": 11.11, "density_g_per_cm3": 14.43, "formation_energy_eV_per_atom": -0.688, "cohesive_energy_eV_per_atom": 8.47, "band_gap_eV": 0.0, "formation_energy_with_spin_orbit_eV_per_atom": -0.679, "band_gap_with_spin_orbit_eV": 0.0, "magnetic_order": "none"}, "structure": {"cell": {"a": 4.462}, "sites": [["Ta", "4a", 0, 0, 0], ["C", "4b", 0.5, 0.5, 0.5]], "relaxed_in": "r²SCAN", "starting_structure": "a measured one from the Crystallography Open Database", "before_relaxation": {"space_group": "Fm-3m", "cell": {"a": 4.454}, "sites": [["Ta", "4a", 0, 0, 0], ["C", "4b", 0.5, 0.5, 0.5]]}}, "measured": ["Measured at an unlisted temperature: a = 4.454 Å (Wyckoff, Crystal Structures, volume 1, 1963; COD 9008731). The relaxed volume is 0.5% larger."], "notes_on_the_results": {"notes": ["Relaxed TaC: space group Fm-3m, 2 atoms in the primitive cell, 11.11 Å³ per atom, 14.43 g/cm³", "Neighbours: Ta has 6 C at 2.23 Å and 12 Ta at 3.16 Å [TaC₆ octahedron]. C has 6 Ta at 2.23 Å.", "Formation energy: −0.688 eV per atom, from bcc Ta (space group Im-3m) and graphite (space group P6_3/mmc).", "Cohesive energy: 8.47 eV per atom, from free atoms. The elements' own are Ta 7.96, C 7.61. The calculated values leave out spin–orbit coupling.", "Magnetism: no moments. No lower state came from starting with parallel spins.", "Band gap (r²SCAN): none, so it is a metal. The density of states at the Fermi level, averaged over about 0.1 eV, is 0.30 per eV per atom.", "In r²SCAN it is a metal with spin–orbit coupling and without it. The coupling hardly changes the density of states at the Fermi level.", "In r²SCAN the coupling raises the formation energy by 0.009 eV per atom, to −0.679."]}, "run_times": {"this_calculation": ["r²SCAN single point, 4 runs (2 atoms): from 2 s (7×7×7 k-mesh, spin-polarised) to 6 s (13×13×13 k-mesh, spin-polarised, light settings) on 4 vCPUs, summing to 14 s.", "r²SCAN relaxation, 2 runs (2 atoms, 4 steps): 5 s (16×16×16 k-mesh) and 7 s (21×21×21 k-mesh) on 4 vCPUs (AMD EPYC).", "r²SCAN single point with band energies (2 atoms, 2,000 k-points, bands at 298 k-points): 2 s on 4 vCPUs (AMD EPYC).", "r²SCAN single point with density of states (2 atoms, 18×18×18 k-mesh): 2 s on 4 vCPUs (AMD EPYC).", "r²SCAN+SOC single point with density of states (2 atoms, 18×18×18 k-mesh): 8 s on 4 vCPUs (AMD EPYC).", "Together these used 2.5 vCPU-minutes."]}}